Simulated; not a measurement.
{"formula": "Mg2Ir2Ge", "space_group": "Immm", "property": "surface energy and work function", "of": {"face": "(1 0 1)", "terminations": ["Ge, with Mg at 0.69 Å beneath it as cut", "Mg, with 2 Ir at 1.04 Å beneath it as cut"]}, "method": {"name": "r²SCAN on a slab", "program": "dft", "known_error": "In our r²SCAN tests, work functions were 0.2 eV too low on average and up to 0.7 (37 faces of 16 crystals), and five elements' mean surface energies within 21% of measurement; compounds' are untested."}, "notes": ["The surface stress is rough: in our test on one face of a metal, it went from 0.8 to 1.9 N/m with the mesh and the thickness.", "The cut breaks 16.3 Mg–Ge (3.08 to 3.19 Å), 16.3 Mg–Ir (2.81 Å), 8.1 Ir–Ge (2.43 Å) and 4.1 Mg–Mg (3.20 Å) bonds per nm², besides 8.1 Mg–Mg (3.46 Å) contacts, for the two new faces together.", "The slab's two sides differ, so its energy and stress are their means, and any pair of numbers is in the order of the terminations.", "The slab is bare and stoichiometric. A learned potential (PET-OMat) chose its cut and starting positions, from which r²SCAN relaxed it, with its middle held. A reconstruction may have been missed, and no other thickness was tried.", "The values leave out spin–orbit coupling."], "values": {"mean_surface_energy_J_per_m2": 1.49, "work_function_eV": [4.26, 3.95], "mean_tensile_surface_stress_averaged_over_directions_N_per_m": 1.5, "outer_atoms_move_out_from_slab_middle_A": [{"Ge": -0.08}, {"Mg": -0.24}]}, "structure": {"cell": {"a": 3.852, "b": 5.524, "c": 8.007}, "sites": [["Mg", "4i", 0, 0, 0.3004], ["Ir", "4g", 0, 0.2669, 0], ["Ge", "2b", 0, 0.5, 0.5]], "relaxed_in": "r²SCAN", "starting_structure": "a calculated one from the Open Quantum Materials Database", "slab": {"atoms": 20, "thickness_A": 13.9, "surface_cell": {"a": 5.23, "b": 5.23, "gamma": 116.3}}}, "ground_state": {"method": "r²SCAN", "program": "dft", "energy_above_hull_meV_per_atom": 9, "magnetic_order": "none"}, "notes_on_the_results": {"notes": ["Another cut of this face gives 1.45 J/m²."]}, "run_times": {"this_property": ["The learned potential PET-OMat, first guess at the structure, which DFT may not use (5 atoms): 10 s on 4 vCPUs (AMD EPYC).", "The learned potential PET-OMat, screening and relaxations of candidate slabs, 3 runs (at most 112 atoms): from 39 s (1 face) to 2.2 min (12 faces) on 16 vCPUs (AMD EPYC), summing to 3.7 min.", "r²SCAN relaxation in a fixed cell, 5 runs (cell with vacuum): from 23 s (20 atoms, 70 k-points, 5 steps) to 63 s (40 atoms, 28 k-points, 6 steps) on 16 vCPUs, summing to 3.6 min.", "r²SCAN single point, 7 runs: from 13 s (20 atoms, 150 k-points, cell with vacuum) to 2.3 min (30 atoms, 88 k-points, cell with vacuum) on 16 vCPUs, summing to 7.8 min.", "r²SCAN single point, 2 runs (5 atoms): 49 s (2,299 k-points) and 86 s (2,550 k-points) on 4 vCPUs (Intel Xeon).", "Together these used 4.2 vCPU-hours.", "These runs were for 5 cuts of its faces together."]}}